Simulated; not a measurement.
{"formula": "BaMg2In", "space_group": "P4/nmm", "property": "relaxed structure and formation energy", "method": {"name": "r²SCAN", "program": "dft", "known_error": "On alloys and other crystals with few anions or none in our tests, it missed measured formation enthalpies by 0.05 eV per atom and volumes by 1.5% on average. Its competing phases and elements may have used any of our builds. Put on one zero, their energies agreed within 0.13 meV per atom in nine of ten, but about one magnetic run in fifty ended in another state."}, "notes": ["A learned potential took the relaxation's first steps, and DFT finished it. No distortion of lower symmetry was looked for, except any that an order of spins or orbitals brings, so the crystal may be unstable against one.", "The hull is built from a list of measured and predicted phases of these elements, in the same method. Most of those were relaxed by a learned potential and then loosely by DFT, which in a few left the potential's cell as it was.", "The states at the Fermi level are averaged over about 0.1 eV.", "A label such as Mg1 counts that element's sites, in the structure's order.", "The formation energy is relative to bcc Ba, hcp Mg and tetragonal In."], "structure": {"origin_choice": 2, "cell": {"a": 4.807, "c": 11.394}, "sites": [["Ba", "2c", 0.25, 0.25, 0.2582], ["Mg", "2a", 0.75, 0.25, 0], ["Mg", "2c", 0.25, 0.25, 0.5778], ["In", "2c", 0.25, 0.25, 0.846]], "relaxed_in": "r²SCAN", "before_relaxation": {"source": "a calculated one from the Alexandria database", "space_group": "P4/nmm", "origin_choice": 2, "cell": {"a": 4.81, "c": 11.448}, "sites": [["Ba", "2c", 0.25, 0.25, 0.2598], ["Mg", "2a", 0.75, 0.25, 0], ["Mg", "2c", 0.25, 0.25, 0.5757], ["In", "2c", 0.25, 0.25, 0.8455]]}}, "values": {"formation_energy_eV_per_atom": -0.239, "energy_above_hull_meV_per_atom": 94, "cohesive_energy_eV_per_atom": 2.2, "band_gap_eV": 0.0, "states_at_fermi_level_per_eV_per_atom": 0.56, "unenhanced_sommerfeld_coefficient_mJ_per_K2_per_mol_of_atoms": 1.31, "density_g_per_cm3": 3.79, "volume_Å3_per_atom": 32.91, "magnetic_order": "none", "dimensions_of_bonding": 3, "is_polar": false, "nearest_neighbours_Å": {"Mg–In": 2.98, "Ba–In": 3.6}, "neighbours": {"Ba": "4 In at 3.60 Å and 9 Mg (1 at 3.64, 4 at 3.80 and 4 at 3.88 Å)", "Mg1": "4 In at 2.98 Å, 4 Mg at 3.40 Å and 4 Ba at 3.80 Å [distorted cuboctahedron]", "Mg2": "1 In at 3.06 Å, 5 Ba (1 at 3.64 and 4 at 3.88 Å) and 4 Mg at 3.83 Å", "In": "5 Mg (4 at 2.98 and 1 at 3.06 Å) and 4 Ba at 3.60 Å"}, "lowest_mixture_of_other_formulas": [{"formula": "BaMgIn", "space_group": "P4/nmm", "share_of_atoms": 0.574, "formation_energy_eV_per_atom": -0.439, "structure_is_from": "Alexandria"}, {"formula": "Ba2Mg17", "space_group": "R-3m", "share_of_atoms": 0.279, "formation_energy_eV_per_atom": -0.068, "structure_is_from": "the Materials Project"}, {"formula": "BaMg2In2", "space_group": "I4/mmm", "share_of_atoms": 0.147, "formation_energy_eV_per_atom": -0.421, "structure_is_from": "the Materials Project"}], "energy_above_that_mixture_meV_per_atom": 94}, "notes_on_the_results": {"notes": ["Another structure of this formula, one from Alexandria in space group Cmcm, lies 36 meV per atom below the crystal. That structure has a formation energy of −0.275 eV per atom and 32.2 Å³ per atom, and is listed with 16 atoms in its primitive cell. On its own mesh of k-points, that structure's gap is zero in r²SCAN.", "No lower state came from starting with parallel or opposed spins."]}, "run_times": {"relaxation_and_ground_state": ["The learned potential PET-MAD, first guess at the structure, which DFT may not use (8 atoms): 8 s on 4 vCPUs (AMD EPYC).", "r²SCAN single point, 8 runs: from 14 s (8 atoms, 128 k-points, light settings) to 48 s (16 atoms, 64 k-points, spin-polarised, light settings) on 4 vCPUs (Intel Xeon), summing to 4.1 min.", "r²SCAN single point, 2 runs (16 atoms, 64 k-points, spin-polarised, light settings): 7 to 21 s each on 16 vCPUs.", "r²SCAN relaxation (8 atoms, 144 k-points, 5 steps): 26 s on 4 vCPUs (Intel Xeon).", "r²SCAN single point with band energies (8 atoms, 192 k-points, bands at 104 k-points): 20 s on 16 vCPUs (Intel Xeon).", "Together these used 31 vCPU-minutes."]}}